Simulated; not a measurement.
{"formula": "Zr2V3Mn", "space_group": "R-3m", "property": "electric field gradients and quadrupole couplings", "method": {"name": "r²SCAN", "program": "dft", "known_error": "In our tests on 74 crystals, none a known magnet or with a U, 83 quadrupole couplings lay typically 10% from the measured ones, but small ones can be far off, and in four salts with nearly degenerate d orbitals Fe's Mössbauer splittings were mostly 1.6 to 3 times too large."}, "notes": ["The gradients are for atoms at rest. Vzz is the tensor's principal value of largest size. A coupling is the size of eQVzz/h, for the isotope's tabulated quadrupole moment Q (Stone, IAEA, INDC(NDS)-0833, 2021).", "The gradients are those of the magnetic state, whose order, uneven filling of the orbitals or slight distortion can give a site a gradient or an asymmetry that the structure's symmetry forbids. Where it makes a site's atoms differ, the largest is given. An NQR line leaves out the hyperfine field of that order, which would split it.", "The remaining notes are on the crystal's structure and ground state.", "r²SCAN can give a metal moments that are too large, or that the real one lacks, and can choose the wrong order."], "caution": "Some of these results are doubtful; see the notes after them.", "structure": {"cell": {"a": 5.261, "c": 12.534}, "sites": [["Zr", "6c", 0, 0, 0.3749], ["V", "9d", 0.5, 0, 0.5], ["Mn", "3a", 0, 0, 0]], "relaxed_in": "r²SCAN", "starting_structure": "a calculated one from the Alexandria database"}, "values": {"sites": {"Zr": {"Vzz_1e21_V_per_m2": 0.98, "asymmetry": 0.0, "isotope": "91Zr", "quadrupole_coupling_size_MHz": 4.15, "highest_NQR_line_MHz": 1.25}, "V": {"Vzz_1e21_V_per_m2": -1.13, "asymmetry": 0.35, "Vzz_axis": "towards a neighbouring Mn", "isotope": "51V", "quadrupole_coupling_size_MHz": 1.42, "highest_NQR_line_MHz": 0.301}, "Mn": {"Vzz_1e21_V_per_m2": -1.84, "asymmetry": 0.0, "isotope": "55Mn", "quadrupole_coupling_size_MHz": 14.7, "highest_NQR_line_MHz": 4.4}}}, "ground_state": {"method": "r²SCAN", "program": "dft", "energy_above_hull_meV_per_atom": 13, "magnetic_order": "ferrimagnetic"}, "notes_on_the_results": {"notes": ["By Löwdin's projections, V's d orbitals hold 3.95 electrons, and dxy + dx²−y² − (dxz + dyz)/2 − dz² is −0.06, with z along the axis of Vzz. These counts move charge from anions to cations, so they compare only between sites with like neighbours, and to about 0.03 electron. A positive imbalance makes Vzz more positive, but uneven p orbitals, which aren't counted, often outweigh it.", "At Zr and Mn, a coarser mesh of k-points may change the gradient by up to a quarter, or by 0.04 × 10²¹ V/m² where it is small."]}, "run_times": {"this_property": ["r²SCAN single point with electric field gradients, 2 runs (6 atoms, spin-polarised): 37 s (2,000 k-points) and 68 s (16×16×16 k-mesh) on 16 vCPUs (AMD EPYC).", "r²SCAN single point (6 atoms, 1,024 k-points, spin-polarised): 43 s on 4 vCPUs (AMD EPYC).", "Together these used 31 vCPU-minutes."]}}